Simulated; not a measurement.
{"series": "Wet etching of SiHF–Si on an edge of a ten-atom cage cut from silicon and capped with H, as on a (100) face, with 3 further water molecules", "what_changes": "the etchant", "about": "These values are gathered from the members' own records, and the series may have further members that aren't given here. A pair of members is compared in the methods that have both. The methods disagree on it if two put it in opposite orders, each by more than any stated margin, and it's otherwise too close to tell if one is within that margin. Signs are counted likewise. A percentage is null where the mean size is within the margin. Agreement between methods doesn't show that they're right.", "quantities": [{"quantity": "the free-energy barrier at 25 °C, in kJ/mol, as the largest rise from the separate reactants, their complex or an intermediate", "methods_and_checks": ["Each cluster is a free molecule, whose name gives the bond that breaks after a dash, or as atoms 1 and 2 of its SMILES, and one step's rate isn't a film's etch rate. The functionals' values are def2-TZVPD single points by PySCF 2.15.1, in SMD water unless another continuum is named, on B3LYP-D4's structures, which a learned potential proposed, and with B3LYP-D4's vibrations. Any CCSD(T) is Psi4 1.11's DLPNO, with MP2's correction to the basis limit and ωB97M-V's solvation. The separate reactants are the cluster alone, and the etchant with its waters, each at 1 mol/L but for water, which is pure. Every method's barrier is along the path whose top is the lowest found by ωB97M-V, though it may start from a minimum beside that path, and every method's highest free energy is on that same path, which needn't be the lowest by the other methods. These calculations missed their check against measurements. ωB97M-V's barriers are 13 kJ/mol (17%) off on average for molecules in water, and order 49 of 53 clearly different pairs rightly, but its differences are about as far off as the measured ones are large. Against films' etch rates it's 27 kJ/mol (30%) off for Si, Ge and their compounds, and 44 (54%) too low for metals' oxides. It orders only 24 of 35 clear pairs of films rightly, and wrongly makes nitride faster than silica in dilute HF, and Ge slower than Si in H₂O₂.", {"for": ["OH⁻", "H₃O⁺ (hydrolysis)", "water, helped by H₃PO₄", "water, helped by NH₃", "OH⁻ with N(CH₃)₄⁺"], "about": "Water's own path also runs in such a bath, so a barrier above water's doesn't mean that this etchant slows the step."}, {"for": ["H₃O⁺ (hydrolysis)"], "about": "H₃O⁺ has to stay beside the bond, and one of its own few waters attacks, so its barrier is probably higher than in a bath. "}, {"for": ["HF with H₃O⁺", "F⁻ with NH₄⁺", "HF₂⁻ with NH₄⁺", "OH⁻ with N(CH₃)₄⁺", "H₂O₂ with HF, as an oxidant", "H₂O₂ with F⁻, as an oxidant", "H₂O₂ with NH₃, as an oxidant", "H₂O₂ with HCl, as an oxidant", "peracetic acid with HF, as an oxidant", "H₂SO₅, as an oxidant"], "about": "The etchant's parts start together, and the cost of bringing them together from a dilute bath is left out."}, {"for": ["H₂O₂, as an oxidant", "HO₂⁻, as an oxidant", "peracetic acid, as an oxidant", "H₂O₂ with HF, as an oxidant", "H₂O₂ with F⁻, as an oxidant", "H₂O₂ with NH₃, as an oxidant", "H₂O₂ with HCl, as an oxidant", "peracetic acid with HF, as an oxidant", "H₂SO₅, as an oxidant"], "about": "In our oxidations by peroxides, ωB97M-V is on average 14 kJ/mol (about 12% of the barrier) above CCSD(T) at 100 highest saddles whose O–O is over 1.7 Å, by up to 49, but on average level with it at 292 shorter ones. So a barrier with a long O–O is probably too high, and its choice between two mechanisms with unlike O–O lengths is unreliable."}, {"for": ["H₂O₂, as an oxidant", "HO₂⁻, as an oxidant", "peracetic acid, as an oxidant", "H₂O₂ with HF, as an oxidant", "H₂O₂ with F⁻, as an oxidant", "H₂O₂ with NH₃, as an oxidant", "H₂O₂ with HCl, as an oxidant", "peracetic acid with HF, as an oxidant", "H₂SO₅, as an oxidant", "ClO⁻, as an oxidant"], "about": "The products' complex is the lowest oxidised form that was found, which may lie further steps beyond the last saddle."}, {"for": ["ClO⁻, as an oxidant"], "about": "The search sought only the transfer of the oxidant's O, and not of its Cl, which may be much faster."}], "members": [{"member": "water", "note": "Associative.", "ωB97M-V": 72.9, "PBE0-D3(BJ)": 74.4, "r²SCAN-D4": 71.6, "LC-ωPBE-D3(BJ)": 91.5, "ωB97M-V in C-PCM": 87.0}, {"member": "OH⁻", "note": "Associative. Its record lists a doubt.", "ωB97M-V": 37.5, "PBE0-D3(BJ)": 47.1, "r²SCAN-D4": 39.4, "LC-ωPBE-D3(BJ)": 44.2, "ωB97M-V in C-PCM": 38.6}, {"member": "H₃O⁺ (hydrolysis)", "note": "Associative.", "PBE0-D3(BJ)": 150.4, "r²SCAN-D4": 148.1, "LC-ωPBE-D3(BJ)": 168.7, "ωB97M-V in C-PCM": 183.3}, {"member": "HF", "note": "Associative. Its record lists a doubt.", "ωB97M-V": 71.7, "PBE0-D3(BJ)": 76.7, "r²SCAN-D4": 72.7, "LC-ωPBE-D3(BJ)": 87.0, "ωB97M-V in C-PCM": 95.6}, {"member": "F⁻", "note": "Associative. Its record lists a doubt.", "ωB97M-V": 46.9, "PBE0-D3(BJ)": 61.1, "r²SCAN-D4": 50.1, "LC-ωPBE-D3(BJ)": 78.9, "ωB97M-V in C-PCM": 42.8}, {"member": "HF₂⁻", "note": "Associative. Its record lists a doubt.", "ωB97M-V": 69.8, "PBE0-D3(BJ)": 84.2, "r²SCAN-D4": 66.7, "LC-ωPBE-D3(BJ)": 100.4, "ωB97M-V in C-PCM": 70.0}, {"member": "HF with H₃O⁺", "note": "Associative. Its zero leaves out the coming together of HF and H₃O⁺ from a dilute bath, whose free energy is +21 kJ/mol by ωB97M-V at 1 mol/L, from three waters round each. Its record lists a doubt.", "ωB97M-V": 99.8, "PBE0-D3(BJ)": 108.7, "r²SCAN-D4": 100.8, "LC-ωPBE-D3(BJ)": 118.9, "ωB97M-V in C-PCM": 121.9}, {"member": "F⁻ with NH₄⁺", "note": "Associative. Its zero leaves out the coming together of F⁻ and NH₄⁺ from a dilute bath, whose free energy is −6 kJ/mol by ωB97M-V at 1 mol/L, from three waters round each.", "ωB97M-V": 65.4, "PBE0-D3(BJ)": 74.7, "r²SCAN-D4": 69.9, "LC-ωPBE-D3(BJ)": 92.7, "ωB97M-V in C-PCM": 60.2}, {"member": "HF₂⁻ with NH₄⁺", "note": "Associative. Its zero leaves out the coming together of HF₂⁻ and NH₄⁺ from a dilute bath, whose free energy is +11 kJ/mol by ωB97M-V at 1 mol/L, from three waters round each.", "ωB97M-V": 59.2, "PBE0-D3(BJ)": 67.9, "r²SCAN-D4": 59.9, "LC-ωPBE-D3(BJ)": 80.3, "ωB97M-V in C-PCM": 65.8}, {"member": "water, helped by H₃PO₄", "note": "Associative.", "ωB97M-V": 90.7, "PBE0-D3(BJ)": 85.3, "r²SCAN-D4": 81.2, "LC-ωPBE-D3(BJ)": 102.3, "ωB97M-V in C-PCM": 107.3}, {"member": "water, helped by NH₃", "note": "Associative.", "ωB97M-V": 26.6, "PBE0-D3(BJ)": 32.2, "r²SCAN-D4": 27.9, "LC-ωPBE-D3(BJ)": 46.8, "ωB97M-V in C-PCM": 33.5}, {"member": "OH⁻ with N(CH₃)₄⁺", "note": "Associative. Its zero leaves out the coming together of C₄H₁₂N⁺ and OH⁻ from a dilute bath, whose free energy is +6 kJ/mol by ωB97M-V at 1 mol/L, from three waters round each. Its record lists a doubt.", "ωB97M-V": 23.9, "PBE0-D3(BJ)": 30.1, "r²SCAN-D4": 28.2, "LC-ωPBE-D3(BJ)": 27.7, "ωB97M-V in C-PCM": 35.0}, {"member": "NH₂O⁻", "note": "Associative. Its record lists a doubt.", "ωB97M-V": 54.0, "PBE0-D3(BJ)": 47.0, "r²SCAN-D4": 40.8, "LC-ωPBE-D3(BJ)": 57.8, "ωB97M-V in C-PCM": 52.6}, {"member": "H₂O₂, as an oxidant", "note": "Oxidation in several steps.", "ωB97M-V": 87.9, "PBE0-D3(BJ)": 78.4, "r²SCAN-D4": 41.4, "LC-ωPBE-D3(BJ)": 108.4, "ωB97M-V in C-PCM": 98.4}, {"member": "HO₂⁻, as an oxidant", "note": "Oxidation in several steps. Its record lists a doubt.", "ωB97M-V": 35.7, "PBE0-D3(BJ)": 39.5, "r²SCAN-D4": 34.0, "LC-ωPBE-D3(BJ)": 47.2, "ωB97M-V in C-PCM": 40.9}, {"member": "peracetic acid, as an oxidant", "note": "Oxidation in several steps. Its record lists a doubt.", "ωB97M-V": 66.3, "PBE0-D3(BJ)": 60.5, "r²SCAN-D4": 28.4, "LC-ωPBE-D3(BJ)": 86.8, "ωB97M-V in C-PCM": 86.8}, {"member": "H₂O₂ with HF, as an oxidant", "note": "Oxidation in several steps. Its zero leaves out the coming together of HF and H₂O₂ from a dilute bath, whose free energy is +10 kJ/mol by ωB97M-V at 1 mol/L, from three waters round each.", "ωB97M-V": 69.7, "PBE0-D3(BJ)": 58.1, "r²SCAN-D4": 45.2, "LC-ωPBE-D3(BJ)": 84.1, "ωB97M-V in C-PCM": 82.7}, {"member": "H₂O₂ with F⁻, as an oxidant", "note": "Oxidation in several steps. Its zero leaves out the coming together of F⁻ and H₂O₂ from a dilute bath, whose free energy is −6 kJ/mol by ωB97M-V at 1 mol/L, from three waters round each.", "ωB97M-V": 81.0, "PBE0-D3(BJ)": 72.8, "r²SCAN-D4": 48.8, "LC-ωPBE-D3(BJ)": 109.7, "ωB97M-V in C-PCM": 69.0}, {"member": "H₂O₂ with NH₃, as an oxidant", "note": "Oxidation in several steps. Its zero leaves out the coming together of NH₃ and H₂O₂ from a dilute bath, whose free energy is +3 kJ/mol by ωB97M-V at 1 mol/L, from three waters round each.", "ωB97M-V": 25.5, "PBE0-D3(BJ)": 31.2, "r²SCAN-D4": 25.6, "LC-ωPBE-D3(BJ)": 42.8, "ωB97M-V in C-PCM": 30.4}, {"member": "H₂O₂ with HCl, as an oxidant", "note": "Oxidation in one step. Its zero leaves out the coming together of Cl⁻, H₃O⁺ and H₂O₂ from a dilute bath, whose free energy is +42 kJ/mol by ωB97M-V at 1 mol/L, from three waters round each.", "ωB97M-V": 85.2, "PBE0-D3(BJ)": 83.5, "r²SCAN-D4": 55.5, "LC-ωPBE-D3(BJ)": 102.1, "ωB97M-V in C-PCM": 94.9}, {"member": "peracetic acid with HF, as an oxidant", "note": "Oxidation in several steps. Its zero leaves out the coming together of C₂H₄O₃ and HF from a dilute bath, whose free energy is +7 kJ/mol by ωB97M-V at 1 mol/L, from three waters round each.", "ωB97M-V": 71.7, "PBE0-D3(BJ)": 65.6, "r²SCAN-D4": 41.4, "LC-ωPBE-D3(BJ)": 89.4, "ωB97M-V in C-PCM": 84.0}, {"member": "H₂SO₅, as an oxidant", "note": "Oxidation in several steps. Its zero leaves out the coming together of HSO₅⁻ and H₃O⁺ from a dilute bath, whose free energy is +20 kJ/mol by ωB97M-V at 1 mol/L, from three waters round each.", "ωB97M-V": 91.3, "PBE0-D3(BJ)": 89.2, "r²SCAN-D4": 82.8, "LC-ωPBE-D3(BJ)": 105.6, "ωB97M-V in C-PCM": 113.8}, {"member": "ClO⁻, as an oxidant", "note": "Oxidation in several steps.", "ωB97M-V": 36.7, "PBE0-D3(BJ)": 44.9, "r²SCAN-D4": 39.9, "LC-ωPBE-D3(BJ)": 48.4, "ωB97M-V in C-PCM": 36.6}]}, {"quantity": "the path's highest free energy above the separate reactants at 25 °C, in kJ/mol", "methods_and_checks": ["Each cluster is a free molecule, whose name gives the bond that breaks after a dash, or as atoms 1 and 2 of its SMILES, and one step's rate isn't a film's etch rate. The functionals' values are def2-TZVPD single points by PySCF 2.15.1, in SMD water unless another continuum is named, on B3LYP-D4's structures, which a learned potential proposed, and with B3LYP-D4's vibrations. Any CCSD(T) is Psi4 1.11's DLPNO, with MP2's correction to the basis limit and ωB97M-V's solvation. The separate reactants are the cluster alone, and the etchant with its waters, each at 1 mol/L but for water, which is pure. Every method's barrier is along the path whose top is the lowest found by ωB97M-V, though it may start from a minimum beside that path, and every method's highest free energy is on that same path, which needn't be the lowest by the other methods. These calculations missed their check against measurements. ωB97M-V's barriers are 13 kJ/mol (17%) off on average for molecules in water, and order 49 of 53 clearly different pairs rightly, but its differences are about as far off as the measured ones are large. Against films' etch rates it's 27 kJ/mol (30%) off for Si, Ge and their compounds, and 44 (54%) too low for metals' oxides. It orders only 24 of 35 clear pairs of films rightly, and wrongly makes nitride faster than silica in dilute HF, and Ge slower than Si in H₂O₂.", {"for": ["OH⁻", "H₃O⁺ (hydrolysis)", "water, helped by H₃PO₄", "water, helped by NH₃", "OH⁻ with N(CH₃)₄⁺"], "about": "Water's own path also runs in such a bath, so a barrier above water's doesn't mean that this etchant slows the step."}, {"for": ["H₃O⁺ (hydrolysis)"], "about": "H₃O⁺ has to stay beside the bond, and one of its own few waters attacks, so its barrier is probably higher than in a bath. "}, {"for": ["HF with H₃O⁺", "F⁻ with NH₄⁺", "HF₂⁻ with NH₄⁺", "OH⁻ with N(CH₃)₄⁺", "H₂O₂ with HF, as an oxidant", "H₂O₂ with F⁻, as an oxidant", "H₂O₂ with NH₃, as an oxidant", "H₂O₂ with HCl, as an oxidant", "peracetic acid with HF, as an oxidant", "H₂SO₅, as an oxidant"], "about": "The etchant's parts start together, and the cost of bringing them together from a dilute bath is left out."}, {"for": ["H₂O₂, as an oxidant", "HO₂⁻, as an oxidant", "peracetic acid, as an oxidant", "H₂O₂ with HF, as an oxidant", "H₂O₂ with F⁻, as an oxidant", "H₂O₂ with NH₃, as an oxidant", "H₂O₂ with HCl, as an oxidant", "peracetic acid with HF, as an oxidant", "H₂SO₅, as an oxidant"], "about": "In our oxidations by peroxides, ωB97M-V is on average 14 kJ/mol (about 12% of the barrier) above CCSD(T) at 100 highest saddles whose O–O is over 1.7 Å, by up to 49, but on average level with it at 292 shorter ones. So a barrier with a long O–O is probably too high, and its choice between two mechanisms with unlike O–O lengths is unreliable."}, {"for": ["H₂O₂, as an oxidant", "HO₂⁻, as an oxidant", "peracetic acid, as an oxidant", "H₂O₂ with HF, as an oxidant", "H₂O₂ with F⁻, as an oxidant", "H₂O₂ with NH₃, as an oxidant", "H₂O₂ with HCl, as an oxidant", "peracetic acid with HF, as an oxidant", "H₂SO₅, as an oxidant", "ClO⁻, as an oxidant"], "about": "The products' complex is the lowest oxidised form that was found, which may lie further steps beyond the last saddle."}, {"for": ["ClO⁻, as an oxidant"], "about": "The search sought only the transfer of the oxidant's O, and not of its Cl, which may be much faster."}], "members": [{"member": "water", "ωB97M-V": 72.9, "PBE0-D3(BJ)": 74.4, "r²SCAN-D4": 71.6, "LC-ωPBE-D3(BJ)": 91.5, "ωB97M-V in C-PCM": 87.0}, {"member": "OH⁻", "ωB97M-V": 37.5, "PBE0-D3(BJ)": 47.1, "r²SCAN-D4": 39.4, "LC-ωPBE-D3(BJ)": 44.2, "ωB97M-V in C-PCM": 38.6}, {"member": "H₃O⁺ (hydrolysis)", "PBE0-D3(BJ)": 150.4, "r²SCAN-D4": 148.1, "LC-ωPBE-D3(BJ)": 168.7, "ωB97M-V in C-PCM": 183.3}, {"member": "HF", "ωB97M-V": 71.7, "PBE0-D3(BJ)": 76.7, "r²SCAN-D4": 72.7, "LC-ωPBE-D3(BJ)": 87.0, "ωB97M-V in C-PCM": 95.6}, {"member": "F⁻", "ωB97M-V": 46.9, "PBE0-D3(BJ)": 61.1, "r²SCAN-D4": 50.1, "LC-ωPBE-D3(BJ)": 78.9, "ωB97M-V in C-PCM": 42.8}, {"member": "HF₂⁻", "ωB97M-V": 69.8, "PBE0-D3(BJ)": 84.2, "r²SCAN-D4": 66.7, "LC-ωPBE-D3(BJ)": 100.4, "ωB97M-V in C-PCM": 70.0}, {"member": "HF with H₃O⁺", "ωB97M-V": 99.8, "PBE0-D3(BJ)": 108.7, "r²SCAN-D4": 100.8, "LC-ωPBE-D3(BJ)": 118.9, "ωB97M-V in C-PCM": 121.9}, {"member": "F⁻ with NH₄⁺", "ωB97M-V": 65.4, "PBE0-D3(BJ)": 74.7, "r²SCAN-D4": 69.9, "LC-ωPBE-D3(BJ)": 92.7, "ωB97M-V in C-PCM": 60.2}, {"member": "HF₂⁻ with NH₄⁺", "ωB97M-V": 59.2, "PBE0-D3(BJ)": 67.9, "r²SCAN-D4": 59.9, "LC-ωPBE-D3(BJ)": 80.3, "ωB97M-V in C-PCM": 65.8}, {"member": "water, helped by H₃PO₄", "ωB97M-V": 90.7, "PBE0-D3(BJ)": 85.3, "r²SCAN-D4": 81.2, "LC-ωPBE-D3(BJ)": 102.3, "ωB97M-V in C-PCM": 107.3}, {"member": "water, helped by NH₃", "ωB97M-V": 26.6, "PBE0-D3(BJ)": 32.2, "r²SCAN-D4": 27.9, "LC-ωPBE-D3(BJ)": 46.8, "ωB97M-V in C-PCM": 33.5}, {"member": "OH⁻ with N(CH₃)₄⁺", "ωB97M-V": 23.9, "PBE0-D3(BJ)": 30.1, "r²SCAN-D4": 28.2, "LC-ωPBE-D3(BJ)": 25.7, "ωB97M-V in C-PCM": 35.0}, {"member": "NH₂O⁻", "ωB97M-V": 27.3, "PBE0-D3(BJ)": 33.6, "r²SCAN-D4": 27.1, "LC-ωPBE-D3(BJ)": 31.0, "ωB97M-V in C-PCM": 34.4}, {"member": "H₂O₂, as an oxidant", "ωB97M-V": 87.9, "PBE0-D3(BJ)": 78.4, "r²SCAN-D4": 41.4, "LC-ωPBE-D3(BJ)": 108.4, "ωB97M-V in C-PCM": 98.4}, {"member": "HO₂⁻, as an oxidant", "ωB97M-V": 35.7, "PBE0-D3(BJ)": 39.5, "r²SCAN-D4": 34.0, "LC-ωPBE-D3(BJ)": 40.3, "ωB97M-V in C-PCM": 40.9}, {"member": "peracetic acid, as an oxidant", "ωB97M-V": 66.3, "PBE0-D3(BJ)": 60.5, "r²SCAN-D4": 28.4, "LC-ωPBE-D3(BJ)": 86.8, "ωB97M-V in C-PCM": 86.8}, {"member": "H₂O₂ with HF, as an oxidant", "ωB97M-V": 69.7, "PBE0-D3(BJ)": 58.1, "r²SCAN-D4": 45.2, "LC-ωPBE-D3(BJ)": 84.1, "ωB97M-V in C-PCM": 82.7}, {"member": "H₂O₂ with F⁻, as an oxidant", "ωB97M-V": 81.0, "PBE0-D3(BJ)": 72.8, "r²SCAN-D4": 48.8, "LC-ωPBE-D3(BJ)": 109.7, "ωB97M-V in C-PCM": 69.0}, {"member": "H₂O₂ with NH₃, as an oxidant", "ωB97M-V": 23.0, "PBE0-D3(BJ)": 31.2, "r²SCAN-D4": 25.6, "LC-ωPBE-D3(BJ)": 42.8, "ωB97M-V in C-PCM": 30.4}, {"member": "H₂O₂ with HCl, as an oxidant", "ωB97M-V": 85.2, "PBE0-D3(BJ)": 83.5, "r²SCAN-D4": 55.5, "LC-ωPBE-D3(BJ)": 102.1, "ωB97M-V in C-PCM": 94.9}, {"member": "peracetic acid with HF, as an oxidant", "ωB97M-V": 71.7, "PBE0-D3(BJ)": 65.6, "r²SCAN-D4": 41.4, "LC-ωPBE-D3(BJ)": 89.4, "ωB97M-V in C-PCM": 84.0}, {"member": "H₂SO₅, as an oxidant", "ωB97M-V": 91.3, "PBE0-D3(BJ)": 89.2, "r²SCAN-D4": 82.8, "LC-ωPBE-D3(BJ)": 105.6, "ωB97M-V in C-PCM": 113.8}, {"member": "ClO⁻, as an oxidant", "ωB97M-V": 36.7, "PBE0-D3(BJ)": 44.9, "r²SCAN-D4": 39.9, "LC-ωPBE-D3(BJ)": 46.5, "ωB97M-V in C-PCM": 36.6}]}, {"quantity": "the free energy of the whole reaction with the neutral reagent, between separate molecules with no explicit water at 25 °C, in kJ/mol", "methods_and_checks": ["Each cluster is a free molecule, whose name gives the bond that breaks after a dash, or as atoms 1 and 2 of its SMILES, and one step's rate isn't a film's etch rate. The functionals' values are def2-TZVPD single points by PySCF 2.15.1, in SMD water unless another continuum is named, on B3LYP-D4's structures, which a learned potential proposed, and with B3LYP-D4's vibrations. Any CCSD(T) is Psi4 1.11's DLPNO, with MP2's correction to the basis limit and ωB97M-V's solvation. The separate reactants are the cluster alone, and the etchant with its waters, each at 1 mol/L but for water, which is pure.", "Against eight measured equilibria, ωB97M-V's net reactions are 28 kJ/mol (109%) too favourable for the four in which HF replaces a borate's OH, and 6 (47%) off on average for the rest.", {"for": ["HF"], "about": "Against the NBS tables (Wagman et al., J. Phys. Chem. Ref. Data 11, Suppl. 2, 1982), ωB97M-V in SMD hydrates a lone HF 14 kJ/mol (43%) too weakly, and a water 4 kJ/mol (16%) too strongly, which by itself makes the side with HF too high."}], "members": [{"member": "water", "ωB97M-V": -62.8, "PBE0-D3(BJ)": -40.2, "r²SCAN-D4": -54.9, "LC-ωPBE-D3(BJ)": -47.4, "CCSD(T)": -52.9, "ωB97M-V in C-PCM": -64.9}, {"member": "HF", "ωB97M-V": -91.9, "PBE0-D3(BJ)": -68.1, "r²SCAN-D4": -86.3, "LC-ωPBE-D3(BJ)": -74.9, "CCSD(T)": -82.5, "ωB97M-V in C-PCM": -90.4}, {"member": "H₂O₂, as an oxidant", "ωB97M-V": -500.2, "PBE0-D3(BJ)": -474.2, "r²SCAN-D4": -489.6, "LC-ωPBE-D3(BJ)": -488.8, "CCSD(T)": -506.0, "ωB97M-V in C-PCM": -502.4}, {"member": "peracetic acid, as an oxidant", "ωB97M-V": -503.6, "PBE0-D3(BJ)": -475.2, "r²SCAN-D4": -483.5, "LC-ωPBE-D3(BJ)": -493.2, "CCSD(T)": -506.6, "ωB97M-V in C-PCM": -503.8}, {"member": "H₂SO₅, as an oxidant", "ωB97M-V": -522.4, "PBE0-D3(BJ)": -496.2, "r²SCAN-D4": -504.2, "LC-ωPBE-D3(BJ)": -514.5, "CCSD(T)": -525.8, "ωB97M-V in C-PCM": -523.6}], "agreement": {"margin": 4.0, "all methods": {"on_each_member's_sign": {"agree": 5, "disagree": 0}, "on_each_pair's_order": {"agree": 9, "disagree": 1}}, "PBE0-D3(BJ) against ωB97M-V": {"on_each_member's_sign": {"agree": 5, "disagree": 0}, "on_each_pair's_order": {"agree": 9, "disagree": 0, "too_close_to_tell": 1}, "mean_difference": 25.4, "mean_absolute_difference_as_percent_of_the_mean_size": 7.6, "mean_absolute_difference_in_changes_between_members_as_percent_of_their_mean_size": 1.1}, "r²SCAN-D4 against ωB97M-V": {"on_each_member's_sign": {"agree": 5, "disagree": 0}, "on_each_pair's_order": {"agree": 9, "disagree": 0, "too_close_to_tell": 1}, "mean_difference": 12.5, "mean_absolute_difference_as_percent_of_the_mean_size": 3.7, "mean_absolute_difference_in_changes_between_members_as_percent_of_their_mean_size": 3.0}, "LC-ωPBE-D3(BJ) against ωB97M-V": {"on_each_member's_sign": {"agree": 5, "disagree": 0}, "on_each_pair's_order": {"agree": 9, "disagree": 0, "too_close_to_tell": 1}, "mean_difference": 12.4, "mean_absolute_difference_as_percent_of_the_mean_size": 3.7, "mean_absolute_difference_in_changes_between_members_as_percent_of_their_mean_size": 1.7}, "CCSD(T) against ωB97M-V": {"on_each_member's_sign": {"agree": 5, "disagree": 0}, "on_each_pair's_order": {"agree": 9, "disagree": 0, "too_close_to_tell": 1}, "mean_difference": 1.42, "mean_absolute_difference_as_percent_of_the_mean_size": 1.9, "mean_absolute_difference_in_changes_between_members_as_percent_of_their_mean_size": 3.3}, "ωB97M-V in C-PCM against ωB97M-V": {"on_each_member's_sign": {"agree": 5, "disagree": 0}, "on_each_pair's_order": {"agree": 9, "disagree": 0, "too_close_to_tell": 1}, "mean_difference": -0.84, "mean_absolute_difference_as_percent_of_the_mean_size": 0.4, "mean_absolute_difference_in_changes_between_members_as_percent_of_their_mean_size": 0.7}}}]}